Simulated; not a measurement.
{"material": "amorphous Nd₀.₇Al₀.₃O₁.₅ on GaN", "family": "amorphous insulators on GaN and silicon carbide", "design": {"channel": "GaN", "host": "Nd", "guest": "Al", "share": 0.3, "nitrogen": 0}, "what": "one periodic stack of amorphous Nd₀.₇Al₀.₃O₁.₅ and GaN(0001), with two interfaces", "formula": "Al12Ga120Nd28H18N120O69", "method": "Quenched from the melt with the learned potential PET-MAD, and partly relaxed in r²SCAN (our DFT code) with the channel's inner planes held. The barriers use this stack's line-up, HSE06 edges for the channel, and dielectric-dependent PBE0 edges for the vibrating glass. The channel is two mirrored halves, whose backs are capped with hydrogen and face each other across a gap.", "check_against_measurements": {"summary": "Barriers for holes were compared with 18 photoemission values from three groups, mostly of simple oxides on GaN. A change of insulator within one group's values was 0.63 eV off, against 1.03 eV for predicting no change, but among the metal oxides alone it was hardly better than predicting no change. Barriers for electrons failed the same check (1.6 eV off, no better than no change), and oxynitrides, the interface's own dipole and the other properties are unchecked.", "properties": {"barrier for holes": {"bar": "missed, with an error in a change of 0.63 eV, where 0.5 was allowed and predicting no change gives 1.03", "least_change_taken_as_resolved": "0.65 eV"}}, "failed": {"barrier for electrons": "an error in a change of 1.63 eV, against a bar of 0.50 and 1.60 for predicting no change"}}, "known_limit": "Against 12 measured cases on GaN and SiC, ten of this method's conduction edges were within about 0.8 eV, as often high as low. MgO's was about 3 eV too low, and that of an oxide of Al and Ti 1.5 eV too high. So a change in the barrier for electrons between insulators was no better than predicting none. Where our DFT code holds a lanthanide's 4f shell in the core, it uses pslibrary's PAW files with an added f projector. That projector was set by agreement with VASP, so a repeat in VASP isn't wholly independent.", "caveats": ["The learned potential treated Nd as La. DFT has Nd with its 4f shell in the core, so the edges leave out any 4f levels.", "By our own rule, a cell is partly crystallised if its cations' strongest Bragg peak is over half a perfect crystal's. Glassy ones have 0.15 to 0.4 of it, and some lie between.", "The hybrid's gaps of these glasses can miss those of real films by about 2 eV either way. Silica's is 9.9 eV against a measured 8.9 (Afanas'ev and Stesmans, 2000), and MgO's barriers on GaN are 2.3 eV for holes and 0.1 for electrons, against a measured 1.2 and 2.8 (Supardan and colleagues, 2019)."], "quench_ps": 13.8, "partly_crystallised": false, "strongest_bragg_peak_of_the_cations": 0.224, "barriers_ev": {"electrons": 1.23, "holes": 1.336}, "r2scan_gap_at_one_k_point_ev": 2.42, "largest_force_left_ev_angstrom": 0.082, "structure_from_learned_potential": {"lattice_angstrom": [[9.567, 5.524, 0.0], [-9.567, 5.524, 0.0], [0.0, 0.0, 46.812]], "sites_fractional": [["Ga", 0.0008, 0.5014, 0.5985], ["Ga", 0.1731, 0.8382, 0.6003], ["Ga", 0.9919, 0.9934, 0.5994], ["Ga", 0.171, 0.3276, 0.6005], ["Ga", 0.3284, 0.6579, 0.6005], ["Ga", 0.343, 0.1693, 0.5984], ["Ga", 0.5004, 0.4994, 0.5961], ["Ga", 0.6608, 0.8315, 0.6003], ["Ga", 0.5033, 0.0043, 0.5964], ["Ga", 0.6687, 0.3341, 0.597], ["Ga", 0.8285, 0.6637, 0.5978], ["Ga", 0.8325, 0.1667, 0.6005], ["N", 0.1683, 0.6688, 0.5861], ["N", 0.3348, 0.0002, 0.5846], ["N", 0.1661, 0.1595, 0.5866], ["N", 0.3307, 0.4956, 0.5854], ["N", 0.4936, 0.8295, 0.5861], ["N", 0.5039, 0.3343, 0.5837], ["N", 0.6664, 0.6699, 0.5847], ["N", 0.829, 0.9995, 0.5863], ["N", 0.6715, 0.1699, 0.5844], ["N", 0.8344, 0.5002, 0.5846], ["N", 0.0003, 0.8302, 0.5867], ["N", 0.0033, 0.3317, 0.5872], ["Ga", 0.1675, 0.6675, 0.5443], ["Ga", 0.3329, 0.9997, 0.5433], ["Ga", 0.1665, 0.1658, 0.5444], ["Ga", 0.3322, 0.4995, 0.5437], ["Ga", 0.499, 0.832, 0.5442], ["Ga", 0.5003, 0.333, 0.5427], ["Ga", 0.667, 0.6679, 0.5434], ["Ga", 0.8325, 1.0, 0.5443], ["Ga", 0.668, 0.1674, 0.5431], ["Ga", 0.8337, 0.5001, 0.5432], ["Ga", 0.0006, 0.8331, 0.5443], ["Ga", 0.0005, 0.3327, 0.5446], ["N", 0.0, 0.5, 0.5302], ["N", 0.1667, 0.8333, 0.5302], ["N", 0.0, 0.0, 0.5302], ["N", 0.1667, 0.3333, 0.5302], ["N", 0.3333, 0.6667, 0.5302], ["N", 0.3333, 0.1667, 0.5302], ["N", 0.5, 0.5, 0.5302], ["N", 0.6667, 0.8333, 0.5302], ["N", 0.5, 0.0, 0.5302], ["N", 0.6667, 0.3333, 0.5302], ["N", 0.8333, 0.6667, 0.5302], ["N", 0.8333, 0.1667, 0.5302], ["Ga", 0.0, 0.5, 0.4884], ["Ga", 0.1667, 0.8333, 0.4884], ["Ga", 0.0, 0.0, 0.4884], ["Ga", 0.1667, 0.3333, 0.4884], ["Ga", 0.3333, 0.6667, 0.4884], ["Ga", 0.3333, 0.1667, 0.4884], ["Ga", 0.5, 0.5, 0.4884], ["Ga", 0.6667, 0.8333, 0.4884], ["Ga", 0.5, 0.0, 0.4884], ["Ga", 0.6667, 0.3333, 0.4884], ["Ga", 0.8333, 0.6667, 0.4884], ["Ga", 0.8333, 0.1667, 0.4884], ["N", 0.1667, 0.6667, 0.4747], ["N", 0.3333, 1.0, 0.4747], ["N", 0.1667, 0.1667, 0.4747], ["N", 0.3333, 0.5, 0.4747], ["N", 0.5, 0.8333, 0.4747], ["N", 0.5, 0.3333, 0.4747], ["N", 0.6667, 0.6667, 0.4747], ["N", 0.8333, 1.0, 0.4747], ["N", 0.6667, 0.1667, 0.4747], ["N", 0.8333, 0.5, 0.4747], ["N", 0.0, 0.8333, 0.4747], ["N", 1.0, 0.3333, 0.4747], ["Ga", 0.1667, 0.6667, 0.4329], ["Ga", 0.3333, 1.0, 0.4329], ["Ga", 0.1667, 0.1667, 0.4329], ["Ga", 0.3333, 0.5, 0.4329], ["Ga", 0.5, 0.8333, 0.4329], ["Ga", 0.5, 0.3333, 0.4329], ["Ga", 0.6667, 0.6667, 0.4329], ["Ga", 0.8333, 1.0, 0.4329], ["Ga", 0.6667, 0.1667, 0.4329], ["Ga", 0.8333, 0.5, 0.4329], ["Ga", 0.0, 0.8333, 0.4329], ["Ga", 1.0, 0.3333, 0.4329], ["N", 0.0, 0.5, 0.4193], ["N", 0.1667, 0.8333, 0.4193], ["N", 0.0, 0.0, 0.4193], ["N", 0.1667, 0.3333, 0.4193], ["N", 0.3333, 0.6667, 0.4193], ["N", 0.3333, 0.1667, 0.4193], ["N", 0.5, 0.5, 0.4193], ["N", 0.6667, 0.8333, 0.4193], ["N", 0.5, 0.0, 0.4193], ["N", 0.6667, 0.3333, 0.4193], ["N", 0.8333, 0.6667, 0.4193], ["N", 0.8333, 0.1667, 0.4193], ["Ga", 0.0, 0.5, 0.3774], ["Ga", 0.1667, 0.8333, 0.3774], ["Ga", 0.0, 0.0, 0.3774], ["Ga", 0.1667, 0.3333, 0.3774], ["Ga", 0.3333, 0.6667, 0.3774], ["Ga", 0.3333, 0.1667, 0.3774], ["Ga", 0.5, 0.5, 0.3774], ["Ga", 0.6667, 0.8333, 0.3774], ["Ga", 0.5, 0.0, 0.3774], ["Ga", 0.6667, 0.3333, 0.3774], ["Ga", 0.8333, 0.6667, 0.3774], ["Ga", 0.8333, 0.1667, 0.3774], ["N", 0.1667, 0.6667, 0.3638], ["N", 0.3333, 1.0, 0.3638], ["N", 0.1667, 0.1667, 0.3638], ["N", 0.3333, 0.5, 0.3638], ["N", 0.5, 0.8333, 0.3638], ["N", 0.5, 0.3333, 0.3638], ["N", 0.6667, 0.6667, 0.3638], ["N", 0.8333, 1.0, 0.3638], ["N", 0.6667, 0.1667, 0.3638], ["N", 0.8333, 0.5, 0.3638], ["N", 0.0, 0.8333, 0.3638], ["N", 1.0, 0.3333, 0.3638], ["H", 0.3333, 1.0, 0.342], ["H", 0.1667, 0.1667, 0.342], ["H", 0.3333, 0.5, 0.342], ["H", 0.5, 0.8333, 0.342], ["H", 0.6667, 0.6667, 0.342], ["H", 0.6667, 0.1667, 0.342], ["H", 0.8333, 0.5, 0.342], ["H", 0.0, 0.8333, 0.342], ["H", 1.0, 0.3333, 0.342], ["Ga", 0.0004, 0.5038, 0.9983], ["Ga", 0.1643, 0.8313, 0.0023], ["Ga", 0.002, 0.002, 0.9969], ["Ga", 0.175, 0.3374, 0.9983], ["Ga", 0.3339, 0.6671, 0.9966], ["Ga", 0.3306, 0.1649, 0.0106], ["Ga", 0.5032, 0.5069, 0.0007], ["Ga", 0.6675, 0.8466, 0.9979], ["Ga", 0.4872, 0.9911, 0.002], ["Ga", 0.659, 0.3295, 0.0004], ["Ga", 0.8315, 0.6739, 0.0016], ["Ga", 0.8453, 0.173, 0.0003], ["N", 0.1677, 0.6652, 0.0134], ["N", 0.3277, 0.9979, 0.0167], ["N", 0.1639, 0.1674, 0.0138], ["N", 0.3352, 0.5032, 0.0132], ["N", 0.496, 0.8306, 0.014], ["N", 0.4977, 0.3348, 0.0151], ["N", 0.6664, 0.6762, 0.0137], ["N", 0.8393, 0.004, 0.013], ["N", 0.6658, 0.1634, 0.0123], ["N", 0.8286, 0.4997, 0.0123], ["N", 0.9997, 0.8374, 0.0146], ["N", 0.0091, 0.3414, 0.0133], ["Ga", 0.1675, 0.6654, 0.055], ["Ga", 0.3328, 0.9974, 0.0579], ["Ga", 0.1624, 0.1665, 0.0562], ["Ga", 0.3331, 0.501, 0.0548], ["Ga", 0.4994, 0.8313, 0.0552], ["Ga", 0.5023, 0.3362, 0.0571], ["Ga", 0.6669, 0.669, 0.0553], ["Ga", 0.8338, 0.9996, 0.0548], ["Ga", 0.6671, 0.1659, 0.0549], ["Ga", 0.8339, 0.5005, 0.0549], ["Ga", 0.0, 0.8346, 0.0557], ["Ga", 0.0017, 0.3351, 0.055], ["N", 0.0, 0.5, 0.0692], ["N", 0.1667, 0.8333, 0.0692], ["N", 0.0, 0.0, 0.0692], ["N", 0.1667, 0.3333, 0.0692], ["N", 0.3333, 0.6667, 0.0692], ["N", 0.3333, 0.1667, 0.0692], ["N", 0.5, 0.5, 0.0692], ["N", 0.6667, 0.8333, 0.0692], ["N", 0.5, 0.0, 0.0692], ["N", 0.6667, 0.3333, 0.0692], ["N", 0.8333, 0.6667, 0.0692], ["N", 0.8333, 0.1667, 0.0692], ["Ga", 0.0, 0.5, 0.111], ["Ga", 0.1667, 0.8333, 0.111], ["Ga", 0.0, 0.0, 0.111], ["Ga", 0.1667, 0.3333, 0.111], ["Ga", 0.3333, 0.6667, 0.111], ["Ga", 0.3333, 0.1667, 0.111], ["Ga", 0.5, 0.5, 0.111], ["Ga", 0.6667, 0.8333, 0.111], ["Ga", 0.5, 0.0, 0.111], ["Ga", 0.6667, 0.3333, 0.111], ["Ga", 0.8333, 0.6667, 0.111], ["Ga", 0.8333, 0.1667, 0.111], ["N", 0.1667, 0.6667, 0.1246], ["N", 0.3333, 1.0, 0.1246], ["N", 0.1667, 0.1667, 0.1246], ["N", 0.3333, 0.5, 0.1246], ["N", 0.5, 0.8333, 0.1246], ["N", 0.5, 0.3333, 0.1246], ["N", 0.6667, 0.6667, 0.1246], ["N", 0.8333, 1.0, 0.1246], ["N", 0.6667, 0.1667, 0.1246], ["N", 0.8333, 0.5, 0.1246], ["N", 0.0, 0.8333, 0.1246], ["N", 1.0, 0.3333, 0.1246], ["Ga", 0.1667, 0.6667, 0.1664], ["Ga", 0.3333, 1.0, 0.1664], ["Ga", 0.1667, 0.1667, 0.1664], ["Ga", 0.3333, 0.5, 0.1664], ["Ga", 0.5, 0.8333, 0.1664], ["Ga", 0.5, 0.3333, 0.1664], ["Ga", 0.6667, 0.6667, 0.1664], ["Ga", 0.8333, 1.0, 0.1664], ["Ga", 0.6667, 0.1667, 0.1664], ["Ga", 0.8333, 0.5, 0.1664], ["Ga", 0.0, 0.8333, 0.1664], ["Ga", 1.0, 0.3333, 0.1664], ["N", 0.0, 0.5, 0.1801], ["N", 0.1667, 0.8333, 0.1801], ["N", 0.0, 0.0, 0.1801], ["N", 0.1667, 0.3333, 0.1801], ["N", 0.3333, 0.6667, 0.1801], ["N", 0.3333, 0.1667, 0.1801], ["N", 0.5, 0.5, 0.1801], ["N", 0.6667, 0.8333, 0.1801], ["N", 0.5, 0.0, 0.1801], ["N", 0.6667, 0.3333, 0.1801], ["N", 0.8333, 0.6667, 0.1801], ["N", 0.8333, 0.1667, 0.1801], ["Ga", 0.0, 0.5, 0.2219], ["Ga", 0.1667, 0.8333, 0.2219], ["Ga", 0.0, 0.0, 0.2219], ["Ga", 0.1667, 0.3333, 0.2219], ["Ga", 0.3333, 0.6667, 0.2219], ["Ga", 0.3333, 0.1667, 0.2219], ["Ga", 0.5, 0.5, 0.2219], ["Ga", 0.6667, 0.8333, 0.2219], ["Ga", 0.5, 0.0, 0.2219], ["Ga", 0.6667, 0.3333, 0.2219], ["Ga", 0.8333, 0.6667, 0.2219], ["Ga", 0.8333, 0.1667, 0.2219], ["N", 0.1667, 0.6667, 0.2356], ["N", 0.3333, 1.0, 0.2356], ["N", 0.1667, 0.1667, 0.2356], ["N", 0.3333, 0.5, 0.2356], ["N", 0.5, 0.8333, 0.2356], ["N", 0.5, 0.3333, 0.2356], ["N", 0.6667, 0.6667, 0.2356], ["N", 0.8333, 1.0, 0.2356], ["N", 0.6667, 0.1667, 0.2356], ["N", 0.8333, 0.5, 0.2356], ["N", 0.0, 0.8333, 0.2356], ["N", 1.0, 0.3333, 0.2356], ["H", 0.3333, 1.0, 0.2574], ["H", 0.1667, 0.1667, 0.2574], ["H", 0.3333, 0.5, 0.2574], ["H", 0.5, 0.8333, 0.2574], ["H", 0.6667, 0.6667, 0.2574], ["H", 0.6667, 0.1667, 0.2574], ["H", 0.8333, 0.5, 0.2574], ["H", 0.0, 0.8333, 0.2574], ["H", 1.0, 0.3333, 0.2574], ["O", 0.3575, 0.6778, 0.756], ["O", 0.7132, 0.8985, 0.8413], ["Nd", 0.952, 0.0142, 0.8127], ["Al", 0.7516, 0.7768, 0.8587], ["Nd", 0.1855, 0.1027, 0.6599], ["Nd", 0.7598, 0.5923, 0.725], ["O", 0.6178, 0.3301, 0.7379], ["O", 0.9617, 0.5054, 0.7005], ["Al", 0.5792, 0.4955, 0.8154], ["Al", 0.7154, 0.7663, 0.7746], ["Nd", 0.1538, 0.644, 0.7353], ["O", 0.6503, 0.4006, 0.7997], ["O", 0.5212, 0.5006, 0.9623], ["O", 0.9876, 0.5016, 0.9586], ["O", 0.2985, 0.0777, 0.8181], ["O", 0.4694, 0.7681, 0.8944], ["O", 0.1834, 0.5078, 0.8209], ["O", 0.8841, 0.4137, 0.8504], ["O", 0.3984, 0.3862, 0.8201], ["Nd", 0.3984, 0.0748, 0.8672], ["Nd", 0.0388, 0.006, 0.8939], ["O", 0.8889, 0.8059, 0.7815], ["O", 0.179, 0.3088, 0.6404], ["Al", 0.3273, 0.9685, 0.7952], ["Al", 0.2629, 0.2141, 0.8168], ["Al", 0.6504, 0.479, 0.65], ["O", 0.5292, 0.039, 0.6353], ["O", 0.6183, 0.3059, 0.9612], ["O", 0.2751, 0.1302, 0.9017], ["O", 0.5811, 0.6202, 0.7918], ["O", 0.1473, 0.8194, 0.9638], ["O", 0.9459, 0.5998, 0.7589], ["Nd", 0.0503, 0.3261, 0.8575], ["Nd", 0.6568, 0.0485, 0.81], ["Al", 0.6638, 0.1839, 0.6525], ["O", 0.9674, 0.9739, 0.639], ["O", 0.6554, 0.1347, 0.8555], ["O", 0.9165, 0.1605, 0.7056], ["Nd", 0.4141, 0.5324, 0.6734], ["Al", 0.0093, 0.8324, 0.9494], ["O", 0.6568, 0.885, 0.96], ["O", 0.9529, 0.1606, 0.8954], ["O", 0.7501, 0.8181, 0.8949], ["O", 0.3176, 0.6331, 0.6406], ["O", 0.6407, 0.595, 0.8484], ["Nd", 0.5414, 0.8497, 0.7362], ["Nd", 0.3041, 0.4882, 0.7855], ["O", 0.0264, 0.7994, 0.9134], ["O", 0.781, 0.5482, 0.8901], ["Nd", 0.6483, 0.118, 0.9452], ["O", 0.1841, 0.8532, 0.7735], ["O", 0.1795, 0.2178, 0.7841], ["O", 0.1333, 0.1656, 0.844], ["Nd", 0.7918, 0.8947, 0.6733], ["Nd", 0.2959, 0.815, 0.9281], ["O", 0.4652, 0.0967, 0.7717], ["Nd", 0.0459, 0.3589, 0.9323], ["O", 0.2093, 0.4195, 0.7012], ["O", 0.7822, 0.2969, 0.9072], ["O", 0.0008, 0.5106, 0.6376], ["Nd", 0.7966, 0.5004, 0.9367], ["Nd", 0.3818, 0.2879, 0.9388], ["Nd", 0.4093, 0.8481, 0.6618], ["O", 0.9068, 0.1951, 0.8177], ["Al", 0.7341, 0.309, 0.8713], ["O", 0.6715, 0.7306, 0.7381], ["O", 0.4951, 0.4642, 0.9054], ["O", 0.0052, 0.6624, 0.8161], ["Nd", 0.4239, 0.1161, 0.7192], ["Nd", 0.9958, 0.6672, 0.866], ["O", 0.1933, 0.8583, 0.6406], ["O", 0.8441, 0.7013, 0.9622], ["O", 0.7505, 0.2424, 0.7733], ["O", 0.6303, 0.1575, 0.6899], ["Nd", 0.8209, 0.2942, 0.7248], ["O", 0.4102, 0.9021, 0.8177], ["O", 0.3472, 0.875, 0.7109], ["O", 0.4367, 0.9805, 0.9645], ["O", 0.8008, 0.6333, 0.6374], ["O", 0.5097, 0.4852, 0.6347], ["O", 0.6743, 0.3391, 0.6384], ["O", 0.0759, 0.4174, 0.7571], ["Nd", 0.9976, 0.6869, 0.6636], ["O", 0.6365, 0.8261, 0.639], ["O", 0.7172, 0.9256, 0.7779], ["O", 0.2485, 0.1546, 0.7089], ["O", 0.1469, 0.5273, 0.8864], ["Al", 0.6086, 0.2754, 0.7735], ["O", 0.498, 0.021, 0.9061], ["Nd", 0.5552, 0.6853, 0.9321], ["Nd", 0.6904, 0.9929, 0.8873], ["Al", 0.6083, 0.4792, 0.8783], ["O", 0.031, 0.9963, 0.9578], ["O", 0.5784, 0.3184, 0.8661], ["Nd", 0.332, 0.7009, 0.8554], ["O", 0.2046, 0.3256, 0.9593], ["O", 0.3392, 0.6648, 0.9571], ["O", 0.9016, 0.779, 0.6947], ["O", 0.817, 0.1814, 0.6409], ["O", 0.241, 0.827, 0.8731], ["O", 0.6173, 0.4961, 0.6857], ["O", 0.3697, 0.1784, 0.637], ["Al", 0.0073, 0.7421, 0.784], ["Nd", 0.0299, 0.3582, 0.6646], ["O", 0.5312, 0.7686, 0.6919], ["Nd", 0.116, 0.2354, 0.7331], ["Nd", 0.9366, 0.4335, 0.8003], ["O", 0.8736, 0.2, 0.9617], ["O", 0.932, 0.85, 0.8513]]}, "structure_after_r2scan": {"lattice_angstrom": [[9.567, 5.524, 0.0], [-9.567, 5.524, 0.0], [0.0, 0.0, 46.812]], "sites_fractional": [["Ga", 0.0008, 0.5031, 0.5994], ["Ga", 0.1724, 0.8345, 0.6011], ["Ga", 0.998, 0.9969, 0.6016], ["Ga", 0.1687, 0.3319, 0.5988], ["Ga", 0.3321, 0.6631, 0.6013], ["Ga", 0.3406, 0.1649, 0.5999], ["Ga", 0.4985, 0.4965, 0.5968], ["Ga", 0.6642, 0.8276, 0.6005], ["Ga", 0.506, 0.003, 0.5978], ["Ga", 0.6688, 0.333, 0.5976], ["Ga", 0.8274, 0.661, 0.598], ["Ga", 0.8356, 0.1688, 0.6017], ["N", 0.1695, 0.6677, 0.5861], ["N", 0.3363, 0.9978, 0.5855], ["N", 0.168, 0.1623, 0.5868], ["N", 0.3328, 0.4998, 0.5854], ["N", 0.4989, 0.831, 0.5865], ["N", 0.502, 0.3306, 0.5844], ["N", 0.6652, 0.665, 0.5844], ["N", 0.8328, 0.0003, 0.5875], ["N", 0.6725, 0.1689, 0.5852], ["N", 0.8339, 0.4984, 0.5846], ["N", 0.0004, 0.8307, 0.5876], ["N", 0.0006, 0.3334, 0.5866], ["Ga", 0.1676, 0.6673, 0.5445], ["Ga", 0.3333, 0.9995, 0.544], ["Ga", 0.1668, 0.1656, 0.5447], ["Ga", 0.3329, 0.5006, 0.5438], ["Ga", 0.4995, 0.8323, 0.5445], ["Ga", 0.5, 0.3325, 0.5433], ["Ga", 0.6667, 0.6671, 0.5434], ["Ga", 0.8333, 0.0003, 0.545], ["Ga", 0.6681, 0.1672, 0.5437], ["Ga", 0.8337, 0.4998, 0.5434], ["Ga", 0.0006, 0.8335, 0.5449], ["Ga", 0.9995, 0.3332, 0.5445], ["N", 0.0, 0.5, 0.5302], ["N", 0.1667, 0.8333, 0.5302], ["N", 0.0, 0.0, 0.5302], ["N", 0.1667, 0.3333, 0.5302], ["N", 0.3333, 0.6667, 0.5302], ["N", 0.3333, 0.1667, 0.5302], ["N", 0.5, 0.5, 0.5302], ["N", 0.6667, 0.8333, 0.5302], ["N", 0.5, 0.0, 0.5302], ["N", 0.6667, 0.3333, 0.5302], ["N", 0.8333, 0.6667, 0.5302], ["N", 0.8333, 0.1667, 0.5302], ["Ga", 0.0, 0.5, 0.4884], ["Ga", 0.1667, 0.8333, 0.4884], ["Ga", 0.0, 0.0, 0.4884], ["Ga", 0.1667, 0.3333, 0.4884], ["Ga", 0.3333, 0.6667, 0.4884], ["Ga", 0.3333, 0.1667, 0.4884], ["Ga", 0.5, 0.5, 0.4884], ["Ga", 0.6667, 0.8333, 0.4884], ["Ga", 0.5, 0.0, 0.4884], ["Ga", 0.6667, 0.3333, 0.4884], ["Ga", 0.8333, 0.6667, 0.4884], ["Ga", 0.8333, 0.1667, 0.4884], ["N", 0.1667, 0.6667, 0.4747], ["N", 0.3333, 1.0, 0.4747], ["N", 0.1667, 0.1667, 0.4747], ["N", 0.3333, 0.5, 0.4747], ["N", 0.5, 0.8333, 0.4747], ["N", 0.5, 0.3333, 0.4747], ["N", 0.6667, 0.6667, 0.4747], ["N", 0.8333, 1.0, 0.4747], ["N", 0.6667, 0.1667, 0.4747], ["N", 0.8333, 0.5, 0.4747], ["N", 0.0, 0.8333, 0.4747], ["N", 1.0, 0.3333, 0.4747], ["Ga", 0.1667, 0.6667, 0.4329], ["Ga", 0.3333, 1.0, 0.4329], ["Ga", 0.1667, 0.1667, 0.4329], ["Ga", 0.3333, 0.5, 0.4329], ["Ga", 0.5, 0.8333, 0.4329], ["Ga", 0.5, 0.3333, 0.4329], ["Ga", 0.6667, 0.6667, 0.4329], ["Ga", 0.8333, 1.0, 0.4329], ["Ga", 0.6667, 0.1667, 0.4329], ["Ga", 0.8333, 0.5, 0.4329], ["Ga", 0.0, 0.8333, 0.4329], ["Ga", 1.0, 0.3333, 0.4329], ["N", 0.0, 0.5, 0.4193], ["N", 0.1667, 0.8333, 0.4193], ["N", 0.0, 0.0, 0.4193], ["N", 0.1667, 0.3333, 0.4193], ["N", 0.3333, 0.6667, 0.4193], ["N", 0.3333, 0.1667, 0.4193], ["N", 0.5, 0.5, 0.4193], ["N", 0.6667, 0.8333, 0.4193], ["N", 0.5, 0.0, 0.4193], ["N", 0.6667, 0.3333, 0.4193], ["N", 0.8333, 0.6667, 0.4193], ["N", 0.8333, 0.1667, 0.4193], ["Ga", 0.0, 0.5, 0.3774], ["Ga", 0.1667, 0.8333, 0.3774], ["Ga", 0.0, 0.0, 0.3774], ["Ga", 0.1667, 0.3333, 0.3774], ["Ga", 0.3333, 0.6667, 0.3774], ["Ga", 0.3333, 0.1667, 0.3774], ["Ga", 0.5, 0.5, 0.3774], ["Ga", 0.6667, 0.8333, 0.3774], ["Ga", 0.5, 0.0, 0.3774], ["Ga", 0.6667, 0.3333, 0.3774], ["Ga", 0.8333, 0.6667, 0.3774], ["Ga", 0.8333, 0.1667, 0.3774], ["N", 0.1667, 0.6667, 0.3638], ["N", 0.3333, 1.0, 0.3638], ["N", 0.1667, 0.1667, 0.3638], ["N", 0.3333, 0.5, 0.3638], ["N", 0.5, 0.8333, 0.3638], ["N", 0.5, 0.3333, 0.3638], ["N", 0.6667, 0.6667, 0.3638], ["N", 0.8333, 1.0, 0.3638], ["N", 0.6667, 0.1667, 0.3638], ["N", 0.8333, 0.5, 0.3638], ["N", 0.0, 0.8333, 0.3638], ["N", 1.0, 0.3333, 0.3638], ["H", 0.3333, 1.0, 0.342], ["H", 0.1667, 0.1667, 0.342], ["H", 0.3333, 0.5, 0.342], ["H", 0.5, 0.8333, 0.342], ["H", 0.6667, 0.6667, 0.342], ["H", 0.6667, 0.1667, 0.342], ["H", 0.8333, 0.5, 0.342], ["H", 0.0, 0.8333, 0.342], ["H", 1.0, 0.3333, 0.342], ["Ga", 0.9992, 0.5029, 0.9976], ["Ga", 0.1636, 0.8311, 0.0008], ["Ga", 0.0014, 0.0016, 0.9968], ["Ga", 0.1744, 0.3377, 0.9971], ["Ga", 0.3347, 0.6683, 0.9961], ["Ga", 0.3302, 0.1647, 0.0096], ["Ga", 0.5034, 0.5078, 0.9999], ["Ga", 0.6672, 0.8474, 0.9973], ["Ga", 0.4869, 0.9912, 0.0017], ["Ga", 0.6576, 0.3296, 0.0003], ["Ga", 0.8315, 0.6743, 0.0011], ["Ga", 0.8439, 0.1721, 0.9997], ["N", 0.1671, 0.6653, 0.0127], ["N", 0.3263, 0.9972, 0.0163], ["N", 0.164, 0.1684, 0.0133], ["N", 0.3346, 0.5033, 0.0127], ["N", 0.4963, 0.8313, 0.0139], ["N", 0.497, 0.3354, 0.0148], ["N", 0.6666, 0.6769, 0.0133], ["N", 0.8388, 0.0039, 0.0129], ["N", 0.665, 0.1639, 0.0121], ["N", 0.8281, 0.4997, 0.0122], ["N", 0.0002, 0.8372, 0.0143], ["N", 0.0085, 0.341, 0.0127], ["Ga", 0.1674, 0.6656, 0.0544], ["Ga", 0.3324, 0.9973, 0.0574], ["Ga", 0.1625, 0.1668, 0.0558], ["Ga", 0.3329, 0.501, 0.0543], ["Ga", 0.4994, 0.8313, 0.055], ["Ga", 0.5019, 0.3362, 0.0567], ["Ga", 0.6669, 0.6692, 0.0549], ["Ga", 0.8336, 0.9995, 0.0546], ["Ga", 0.6671, 0.166, 0.0547], ["Ga", 0.8338, 0.5006, 0.0547], ["Ga", 0.0002, 0.8345, 0.0553], ["Ga", 0.0019, 0.3352, 0.0545], ["N", 0.0, 0.5, 0.0692], ["N", 0.1667, 0.8333, 0.0692], ["N", 0.0, 0.0, 0.0692], ["N", 0.1667, 0.3333, 0.0692], ["N", 0.3333, 0.6667, 0.0692], ["N", 0.3333, 0.1667, 0.0692], ["N", 0.5, 0.5, 0.0692], ["N", 0.6667, 0.8333, 0.0692], ["N", 0.5, 0.0, 0.0692], ["N", 0.6667, 0.3333, 0.0692], ["N", 0.8333, 0.6667, 0.0692], ["N", 0.8333, 0.1667, 0.0692], ["Ga", 0.0, 0.5, 0.111], ["Ga", 0.1667, 0.8333, 0.111], ["Ga", 0.0, 0.0, 0.111], ["Ga", 0.1667, 0.3333, 0.111], ["Ga", 0.3333, 0.6667, 0.111], ["Ga", 0.3333, 0.1667, 0.111], ["Ga", 0.5, 0.5, 0.111], ["Ga", 0.6667, 0.8333, 0.111], ["Ga", 0.5, 0.0, 0.111], ["Ga", 0.6667, 0.3333, 0.111], ["Ga", 0.8333, 0.6667, 0.111], ["Ga", 0.8333, 0.1667, 0.111], ["N", 0.1667, 0.6667, 0.1246], ["N", 0.3333, 1.0, 0.1246], ["N", 0.1667, 0.1667, 0.1246], ["N", 0.3333, 0.5, 0.1246], ["N", 0.5, 0.8333, 0.1246], ["N", 0.5, 0.3333, 0.1246], ["N", 0.6667, 0.6667, 0.1246], ["N", 0.8333, 1.0, 0.1246], ["N", 0.6667, 0.1667, 0.1246], ["N", 0.8333, 0.5, 0.1246], ["N", 0.0, 0.8333, 0.1246], ["N", 1.0, 0.3333, 0.1246], ["Ga", 0.1667, 0.6667, 0.1664], ["Ga", 0.3333, 1.0, 0.1664], ["Ga", 0.1667, 0.1667, 0.1664], ["Ga", 0.3333, 0.5, 0.1664], ["Ga", 0.5, 0.8333, 0.1664], ["Ga", 0.5, 0.3333, 0.1664], ["Ga", 0.6667, 0.6667, 0.1664], ["Ga", 0.8333, 1.0, 0.1664], ["Ga", 0.6667, 0.1667, 0.1664], ["Ga", 0.8333, 0.5, 0.1664], ["Ga", 0.0, 0.8333, 0.1664], ["Ga", 1.0, 0.3333, 0.1664], ["N", 0.0, 0.5, 0.1801], ["N", 0.1667, 0.8333, 0.1801], ["N", 0.0, 0.0, 0.1801], ["N", 0.1667, 0.3333, 0.1801], ["N", 0.3333, 0.6667, 0.1801], ["N", 0.3333, 0.1667, 0.1801], ["N", 0.5, 0.5, 0.1801], ["N", 0.6667, 0.8333, 0.1801], ["N", 0.5, 0.0, 0.1801], ["N", 0.6667, 0.3333, 0.1801], ["N", 0.8333, 0.6667, 0.1801], ["N", 0.8333, 0.1667, 0.1801], ["Ga", 0.0, 0.5, 0.2219], ["Ga", 0.1667, 0.8333, 0.2219], ["Ga", 0.0, 0.0, 0.2219], ["Ga", 0.1667, 0.3333, 0.2219], ["Ga", 0.3333, 0.6667, 0.2219], ["Ga", 0.3333, 0.1667, 0.2219], ["Ga", 0.5, 0.5, 0.2219], ["Ga", 0.6667, 0.8333, 0.2219], ["Ga", 0.5, 0.0, 0.2219], ["Ga", 0.6667, 0.3333, 0.2219], ["Ga", 0.8333, 0.6667, 0.2219], ["Ga", 0.8333, 0.1667, 0.2219], ["N", 0.1667, 0.6667, 0.2356], ["N", 0.3333, 1.0, 0.2356], ["N", 0.1667, 0.1667, 0.2356], ["N", 0.3333, 0.5, 0.2356], ["N", 0.5, 0.8333, 0.2356], ["N", 0.5, 0.3333, 0.2356], ["N", 0.6667, 0.6667, 0.2356], ["N", 0.8333, 1.0, 0.2356], ["N", 0.6667, 0.1667, 0.2356], ["N", 0.8333, 0.5, 0.2356], ["N", 0.0, 0.8333, 0.2356], ["N", 1.0, 0.3333, 0.2356], ["H", 0.3333, 1.0, 0.2574], ["H", 0.1667, 0.1667, 0.2574], ["H", 0.3333, 0.5, 0.2574], ["H", 0.5, 0.8333, 0.2574], ["H", 0.6667, 0.6667, 0.2574], ["H", 0.6667, 0.1667, 0.2574], ["H", 0.8333, 0.5, 0.2574], ["H", 0.0, 0.8333, 0.2574], ["H", 1.0, 0.3333, 0.2574], ["O", 0.3446, 0.6812, 0.7564], ["O", 0.7169, 0.908, 0.8411], ["Nd", 0.9365, 0.0166, 0.8138], ["Al", 0.7474, 0.7814, 0.8591], ["Nd", 0.1977, 0.1656, 0.662], ["Nd", 0.7509, 0.6048, 0.7254], ["O", 0.6233, 0.3465, 0.7384], ["O", 0.9812, 0.536, 0.7012], ["Al", 0.5606, 0.5021, 0.8171], ["Al", 0.6925, 0.7665, 0.7768], ["Nd", 0.1508, 0.6753, 0.7391], ["O", 0.6259, 0.4068, 0.8001], ["O", 0.5227, 0.5052, 0.9616], ["O", 0.9799, 0.496, 0.958], ["O", 0.2932, 0.0908, 0.8188], ["O", 0.4646, 0.7699, 0.8955], ["O", 0.1671, 0.5121, 0.8227], ["O", 0.8816, 0.4173, 0.8517], ["O", 0.3812, 0.3979, 0.824], ["Nd", 0.3992, 0.0709, 0.8664], ["Nd", 0.0396, 0.0123, 0.8922], ["O", 0.8679, 0.8081, 0.7843], ["O", 0.1696, 0.3294, 0.638], ["Al", 0.3202, 0.9806, 0.7958], ["Al", 0.254, 0.2247, 0.8172], ["Al", 0.6438, 0.4727, 0.6506], ["O", 0.5407, 0.0319, 0.6371], ["O", 0.6146, 0.3071, 0.9608], ["O", 0.2748, 0.13, 0.8999], ["O", 0.5555, 0.6302, 0.7958], ["O", 0.1464, 0.8193, 0.9622], ["O", 0.9288, 0.606, 0.7596], ["Nd", 0.0377, 0.3227, 0.8571], ["Nd", 0.6509, 0.0583, 0.8099], ["Al", 0.6694, 0.1843, 0.6544], ["O", 0.9905, 0.9941, 0.6417], ["O", 0.6533, 0.139, 0.8558], ["O", 0.9373, 0.2057, 0.7066], ["Nd", 0.445, 0.5767, 0.6719], ["Al", 0.0076, 0.8335, 0.948], ["O", 0.6566, 0.8861, 0.9594], ["O", 0.9463, 0.161, 0.8951], ["O", 0.7409, 0.8182, 0.8951], ["O", 0.3323, 0.6571, 0.6414], ["O", 0.6403, 0.5993, 0.8495], ["Nd", 0.5313, 0.8521, 0.7369], ["Nd", 0.2945, 0.5003, 0.7878], ["O", 0.0165, 0.8065, 0.9116], ["O", 0.7771, 0.5426, 0.891], ["Nd", 0.646, 0.1258, 0.945], ["O", 0.1679, 0.8553, 0.7763], ["O", 0.1851, 0.2443, 0.7834], ["O", 0.1171, 0.1651, 0.8433], ["Nd", 0.7989, 0.9196, 0.6725], ["Nd", 0.3075, 0.8253, 0.9283], ["O", 0.4569, 0.1063, 0.771], ["Nd", 0.0326, 0.3516, 0.9311], ["O", 0.2378, 0.4226, 0.6961], ["O", 0.7805, 0.2966, 0.9082], ["O", 0.9979, 0.5196, 0.6383], ["Nd", 0.7919, 0.4978, 0.9373], ["Nd", 0.3773, 0.2981, 0.9364], ["Nd", 0.3884, 0.8612, 0.6647], ["O", 0.8969, 0.2002, 0.8174], ["Al", 0.7304, 0.3119, 0.8724], ["O", 0.6432, 0.716, 0.741], ["O", 0.4921, 0.472, 0.9049], ["O", 0.9843, 0.6603, 0.8173], ["Nd", 0.4345, 0.1352, 0.7193], ["Nd", 0.9861, 0.6739, 0.8664], ["O", 0.1879, 0.8373, 0.641], ["O", 0.8459, 0.6984, 0.9618], ["O", 0.7441, 0.2556, 0.7759], ["O", 0.6369, 0.1703, 0.6917], ["Nd", 0.8383, 0.3272, 0.7285], ["O", 0.4077, 0.9228, 0.8194], ["O", 0.3425, 0.8861, 0.7133], ["O", 0.4369, 0.9843, 0.9644], ["O", 0.795, 0.6217, 0.6369], ["O", 0.4988, 0.4729, 0.6355], ["O", 0.6669, 0.3316, 0.639], ["O", 0.0664, 0.4311, 0.7564], ["Nd", 0.9862, 0.6946, 0.6642], ["O", 0.654, 0.8018, 0.6389], ["O", 0.697, 0.9282, 0.7775], ["O", 0.25, 0.1604, 0.7099], ["O", 0.1457, 0.5132, 0.8883], ["Al", 0.6019, 0.2872, 0.774], ["O", 0.502, 0.0246, 0.9061], ["Nd", 0.5528, 0.6894, 0.9317], ["Nd", 0.6868, 0.9947, 0.8869], ["Al", 0.606, 0.4804, 0.8788], ["O", 0.0289, 0.9955, 0.958], ["O", 0.571, 0.3158, 0.8679], ["Nd", 0.3136, 0.6884, 0.8591], ["O", 0.1995, 0.3269, 0.9576], ["O", 0.3456, 0.6721, 0.9566], ["O", 0.8806, 0.7863, 0.6944], ["O", 0.8272, 0.1883, 0.6426], ["O", 0.2314, 0.8213, 0.8749], ["O", 0.6163, 0.5005, 0.6859], ["O", 0.3554, 0.1566, 0.6386], ["Al", 0.9864, 0.7431, 0.7859], ["Nd", 0.0389, 0.3818, 0.6667], ["O", 0.5455, 0.8046, 0.6908], ["Nd", 0.1343, 0.2657, 0.7323], ["Nd", 0.9326, 0.4392, 0.8019], ["O", 0.8649, 0.1942, 0.9612], ["O", 0.9288, 0.8544, 0.8521]]}, "definitions": "The barrier for holes is the channel's valence edge less the insulator's, and that for electrons is the insulator's conduction edge less the channel's. By our own rule, the glass's valence edge passes over one filled level for every 20 anions, which in oxides usually puts it 0.2 to 0.7 eV under the highest, and with nitrogen can put it further. Its conduction edge passes over up to as many empty levels that are spread over fewer than ten atoms.", "run_times": ["r²SCAN and HSE06 on the channel's crystal in our DFT code (4 atoms): 11 s on 16 vCPUs (Intel Xeon).", "melt, quench and vibrations of the glass with PET-MAD, 6 runs (100 atoms): 1,075 to 3,062 s each on 4 vCPUs (AMD EPYC, Intel Xeon).", "r²SCAN relaxation of the glass in our DFT code, 6 runs (100 atoms): 158 to 390 s each on 16 vCPUs (AMD EPYC, Intel Xeon).", "levels of the glass in our DFT code, once with HSE06 and twice with dielectric-dependent PBE0, 6 runs (100 atoms): 225 to 413 s each on 16 vCPUs (AMD EPYC, Intel Xeon).", "melt and quench of the insulator on the channel with PET-MAD, 10 runs (277 atoms): 815 to 1,832 s each on 16 vCPUs (AMD EPYC, Intel Xeon).", "r²SCAN relaxation of the stack in our DFT code, 10 runs (367 atoms): 494 to 1,113 s each on 16 vCPUs (Intel Xeon)."]}